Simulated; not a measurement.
{"formula": "Rb3Mn2Br7", "space_group": "I4/mmm", "property": "electric field gradients and quadrupole couplings", "method": {"name": "r²SCAN+U+rVV10 (U = 1.7 eV on Mn)", "program": "dft", "known_error": "In our tests on 74 crystals, none a known magnet or with a U, 83 quadrupole couplings lay typically 10% from the measured ones, but small ones can be far off, and in four salts with nearly degenerate d orbitals Fe's Mössbauer splittings were mostly 1.6 to 3 times too large."}, "notes": ["The gradients are for atoms at rest. Vzz is the tensor's principal value of largest size. A coupling is the size of eQVzz/h, for the isotope's tabulated quadrupole moment Q (Stone, IAEA, INDC(NDS)-0833, 2021). A site's number counts its element's sites in the structure's order.", "The gradients are those of the magnetic state, whose order, uneven filling of the orbitals or slight distortion can give a site a gradient or an asymmetry that the structure's symmetry forbids. Where it makes a site's atoms differ, the largest is given. An NQR line leaves out the hyperfine field of that order, which would split it.", "The remaining notes are on the crystal's structure and ground state.", "In our tests on five chlorides and bromides, the gap in r²SCAN with a U was up to 1.5 eV too narrow.", "r²SCAN+U+rVV10 can choose the wrong magnetic order, or give one to a crystal that really has none."], "values": {"sites": {"Rb1": {"Vzz_1e21_V_per_m2": 0.54, "asymmetry": 0.0, "isotope": "87Rb", "quadrupole_coupling_size_MHz": 1.74, "highest_NQR_line_MHz": 0.868}, "Rb2": {"Vzz_1e21_V_per_m2": -1.24, "asymmetry": 0.0, "isotope": "87Rb", "quadrupole_coupling_size_MHz": 4.0, "highest_NQR_line_MHz": 2.0}, "Mn": {"Vzz_1e21_V_per_m2": -0.93, "asymmetry": 0.0, "isotope": "55Mn", "quadrupole_coupling_size_MHz": 7.44, "highest_NQR_line_MHz": 2.23}, "Br1": {"Vzz_1e21_V_per_m2": 21.4, "asymmetry": 0.0, "Vzz_axis": "along c (towards a neighbouring Mn)", "isotope": "79Br", "quadrupole_coupling_size_MHz": 160, "highest_NQR_line_MHz": 80.0}, "Br2": {"Vzz_1e21_V_per_m2": 12.4, "asymmetry": 0.0, "Vzz_axis": "along c (towards a neighbouring Mn)", "isotope": "79Br", "quadrupole_coupling_size_MHz": 92.2, "highest_NQR_line_MHz": 46.1}, "Br3": {"Vzz_1e21_V_per_m2": 20.5, "asymmetry": 0.09, "Vzz_axis": "at right angles to c (towards a neighbouring Mn)", "isotope": "79Br", "quadrupole_coupling_size_MHz": 153, "highest_NQR_line_MHz": 76.5}}}, "structure": {"cell": {"a": 5.323, "c": 27.362}, "sites": [["Rb", "2a", 0, 0, 0], ["Rb", "4e", 0, 0, 0.1803], ["Mn", "4e", 0, 0, 0.4001], ["Br", "2b", 0, 0, 0.5], ["Br", "4e", 0, 0, 0.3039], ["Br", "8g", 0, 0.5, 0.0949]], "relaxed_in": "r²SCAN+U+rVV10 (U = 1.7 eV on Mn)", "starting_structure": "a calculated one from the Materials Project"}, "ground_state": {"method": "r²SCAN+U+rVV10", "program": "dft", "energy_above_hull_meV_per_atom": 11, "magnetic_order": "antiferromagnetic"}, "notes_on_the_results": {"notes": ["By Löwdin's projections, Br1's p orbital along the axis of Vzz holds 1.80 electrons, and the two across it 1.95 each on average; Br2's p orbital along the axis of Vzz holds 1.83 electrons, and the two across it 1.94 each on average; Br3's p orbital along the axis of Vzz holds 1.80 electrons, and the two across it 1.94 each on average. These counts move charge from anions to cations, so they compare only between sites with like neighbours, and to about 0.03 electron. In our tests an imbalance of under 0.2 electron followed the gradient poorly."]}, "run_times": {"this_property": ["r²SCAN+U+rVV10 single point with electric field gradients (24 atoms, 75 k-points, spin-polarised): 33 s on 16 vCPUs (AMD EPYC).", "r²SCAN+U+rVV10 single point (24 atoms, 75 k-points, spin-polarised): 41 s on 16 vCPUs (AMD EPYC).", "Together these used 20 vCPU-minutes."]}}